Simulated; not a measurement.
{"formula": "AuRhSnSe3", "space_group": "Cmcm", "property": "band gap", "method": {"name": "HSE06, without phonons or spin–orbit coupling, but for the values that name the coupling", "program": "dft", "known_error": "In our tests HSE06 closed several narrow gaps, of up to 0.3 eV, and an optical one of 0.75 eV. A zero can also be false where the real crystal has a lower symmetry."}, "notes": ["The calculation keeps the crystal's symmetry, so it could miss a gap that needs orbitals or charges to order, or atoms to pair."], "structure": {"cell": {"a": 3.803, "b": 14.764, "c": 9.831}, "sites": [["Au", "4c", 0, 0.3168, 0.25], ["Rh", "4a", 0, 0, 0], ["Sn", "4c", 0, 0.6784, 0.25], ["Se", "4c", 0, 0.0442, 0.25], ["Se", "8f", 0, 0.3899, 0.0207]], "relaxed_in": "r²SCAN", "starting_structure": "a calculated one from the Open Quantum Materials Database"}, "values": {"band_gap_eV": 0.0, "band_gap_with_spin_orbit_eV": 0.0}, "ground_state": {"method": "r²SCAN", "program": "dft", "energy_above_hull_meV_per_atom": 90, "band_gap_eV": 0.0, "band_gap_with_spin_orbit_eV": 0.0, "magnetic_order": "none"}, "notes_on_the_results": {"notes": ["When HSE06 is made self-consistent with spin–orbit coupling, there is still no gap."]}, "run_times": {"this_property": ["HSE06 single point with band energies (12 atoms, 81 k-points, bands at 11 k-points): 55 s on 16 vCPUs (AMD EPYC).", "HSE06 single point (12 atoms, 81 k-points): 33 s on 16 vCPUs (AMD EPYC).", "r²SCAN+SOC single point with band energies (12 atoms, 120 k-points, with a search for the band edges over many further k-points): 25 s on 16 vCPUs (AMD EPYC).", "HSE06+SOC single point with band energies (12 atoms, 81 k-points, bands at 1 k-point): 6.0 min on 16 vCPUs (AMD EPYC).", "Together these used 2.1 vCPU-hours."]}}